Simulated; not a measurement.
{"formula": "Sc6O5N", "space_group": "C2/m", "property": "relaxed structure and formation energy", "method": {"name": "r²SCAN", "program": "dft", "known_error": "On oxides and halides in our tests, it missed measured formation enthalpies by 0.07 eV per atom and volumes by 1% on average. Its competing phases and elements may have used any of our builds. Put on one zero, their energies agreed within 0.13 meV per atom in nine of ten, but about one magnetic run in fifty ended in another state."}, "notes": ["A learned potential took the relaxation's first steps, and DFT finished it. No distortion of lower symmetry was looked for, except any that an order of spins or orbitals brings, so the crystal may be unstable against one.", "The hull is built from a list of measured and predicted phases of these elements, in the same method. Most of those were relaxed by a learned potential and then loosely by DFT, which in a few left the potential's cell as it was.", "In our tests the cohesive energies of 22 transition metals missed by 0.4 eV per atom on average, and a compound carries its elements' errors in proportion.", "The states at the Fermi level are averaged over about 0.1 eV.", "A label such as Sc1 counts that element's sites, in the structure's order.", "The formation energy is relative to hcp Sc (ferromagnetic in r²SCAN, unlike the real metal; the moments lower that metal by about 40 meV per Sc atom), O₂ molecules and N₂ molecules.", "Our list of phases has no other structure of this formula, so none was compared."], "values": {"formation_energy_eV_per_atom": -3.019, "energy_above_hull_meV_per_atom": 46, "cohesive_energy_eV_per_atom": 6.62, "band_gap_eV": 0.0, "states_at_fermi_level_per_eV_per_atom": 0.33, "unenhanced_sommerfeld_coefficient_mJ_per_K2_per_mol_of_atoms": 0.78, "density_g_per_cm3": 4.55, "volume_Å3_per_atom": 11.06, "magnetic_order": "none", "dimensions_of_bonding": 3, "is_polar": false, "nearest_neighbours_Å": {"Sc–N": 2.17, "Sc–O": 2.22}, "neighbours": {"Sc1": "1 N at 2.17 Å and 5 O (2 at 2.22, 2 at 2.25 and 1 at 2.28 Å) [ScNO₅ octahedron]", "Sc2": "1 N at 2.17 Å and 5 O (2 at 2.22, 2 at 2.23 and 1 at 2.28 Å) [ScNO₅ octahedron]", "O1": "6 Sc (4 at 2.23 and 2 at 2.28 Å)", "O2": "6 Sc (2 at 2.23, 2 at 2.25 and 2 at 2.28 Å)", "O3": "6 Sc at 2.22 Å", "N": "6 Sc at 2.17 Å"}, "shortest_distances_of_other_pairs_Å": {"Sc–Sc": 3.06}, "lowest_mixture_of_other_formulas": [{"formula": "Sc2O3", "space_group": "Ia-3", "share_of_atoms": 0.556, "formation_energy_eV_per_atom": -3.857, "structure_is_from": "the Materials Project"}, {"formula": "Sc2ON", "space_group": "R-3m", "share_of_atoms": 0.333, "formation_energy_eV_per_atom": -2.767, "structure_is_by_analogy": true}, {"formula": "Sc", "share_of_atoms": 0.111}], "energy_above_that_mixture_meV_per_atom": 46}, "structure": {"cell": {"a": 5.451, "b": 9.451, "c": 5.461, "beta": 109.42}, "sites": [["Sc", "4i", 0.2546, 0, 0.7417], ["Sc", "8j", 0.2435, 0.3378, 0.7425], ["O", "2a", 0, 0, 0], ["O", "4g", 0, 0.3321, 0], ["O", "4h", 0, 0.1673, 0.5], ["N", "2d", 0, 0.5, 0.5]], "relaxed_in": "r²SCAN", "before_relaxation": {"source": "a calculated one from the Alexandria database", "space_group": "C2/m", "cell": {"a": 5.493, "b": 9.524, "c": 5.492, "beta": 109.32}, "sites": [["Sc", "4i", 0.2557, 0, 0.7417], ["Sc", "8j", 0.2428, 0.3382, 0.7426], ["O", "2a", 0, 0, 0], ["O", "4g", 0, 0.3323, 0], ["O", "4h", 0, 0.1671, 0.5], ["N", "2d", 0, 0.5, 0.5]]}}, "notes_on_the_results": {"notes": ["Through its 5 O and 1 N, each Sc shares edges with 12 Sc, and corners with 6 Sc (Sc–N/O–Sc 177 to 180°).", "The relaxed crystal is itself among the listed phases, one from Alexandria.", "No lower state came from starting with parallel spins."]}, "run_times": {"relaxation_and_ground_state": ["The learned potential PET-MAD, first guess at the structure, which DFT may not use (12 atoms): 15 s on 4 vCPUs (Intel Xeon).", "r²SCAN single point, 2 runs (12 atoms): 10 s (294 k-points, light settings) and 12 s (84 k-points, spin-polarised) on 4 vCPUs (AMD EPYC).", "r²SCAN single point, 3 runs (12 atoms): from 8 s (294 k-points, spin-polarised, light settings) to 12 s (9×9×9 k-mesh) on 16 vCPUs (AMD EPYC), summing to 29 s.", "r²SCAN relaxation, 2 runs (12 atoms): 9 s (288 k-points, 6 steps) and 16 s (9×9×9 k-mesh, 4 steps) on 16 vCPUs (AMD EPYC).", "r²SCAN single point with band energies (12 atoms, 7×7×7 k-mesh, bands at 476 k-points): 12 s on 16 vCPUs (AMD EPYC).", "Together these used 20 vCPU-minutes."]}}